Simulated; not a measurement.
{"formula": "C2H3KN10O3", "space_group": "P2_1/c", "property": "spin–orbit splittings at the band edges", "method": {"name": "r²SCAN with spin–orbit coupling", "program": "dft", "known_error": "In our tests on 11 semiconductors with no atom heavier than tellurium, r²SCAN's split-off energies were typically 5% under the measured ones (in Carrier and Wei, arXiv:cond-mat/0403409), while its gaps are usually too narrow, and its spin splittings have had only one test against measurement (Sakano et al., arXiv:1205.3005)."}, "notes": ["The bands, and so the gap, were made self-consistent with spin–orbit coupling, with no atom moved.", "The crystal has an inversion, which with time reversal keeps every level twofold, so no band's spins are split.", "Coordinates of k are in the reciprocal axes of the conventional cell.", "The remaining notes are on the crystal's structure and ground state.", "The gap in r²SCAN+rVV10 is typically 20 to 30% too narrow, by our tests."], "values": {"r²SCAN_gap_without_the_coupling_eV": 3.43, "r²SCAN_gap_with_the_coupling_eV": 3.43, "valence_top_at": "zone-boundary point k = (0.5, 0, 0)", "conduction_bottom_at": "Γ", "valence_spin_splitting_meV": 0, "valence_spin_splitting_coefficient_α_eV_Å": 0, "conduction_spin_splitting_meV": 0, "conduction_spin_splitting_coefficient_α_eV_Å": 0}, "structure": {"cell": {"a": 6.187, "b": 18.073, "c": 7.691, "beta": 97.17}, "sites": [["K", "4e", 0.1898, 0.0024, 0.2016], ["C", "4e", 0.1032, 0.1769, 0.4214], ["C", "4e", 0.3558, 0.2347, 0.7939], ["O", "4e", 0.0933, 0.6076, 0.459], ["O", "4e", 0.2778, 0.0522, 0.8688], ["O", "4e", 0.4969, 0.6055, 0.7857], ["N", "4e", 0.0321, 0.7238, 0.0154], ["N", "4e", 0.0628, 0.1057, 0.456], ["N", "4e", 0.105, 0.6076, 0.9551], ["N", "4e", 0.1573, 0.6773, 0.94], ["N", "4e", 0.2615, 0.1731, 0.8465], ["N", "4e", 0.2741, 0.1972, 0.3309], ["N", "4e", 0.3536, 0.1087, 0.8075], ["N", "4e", 0.3995, 0.1436, 0.27], ["N", "4e", 0.4527, 0.6773, 0.3006], ["N", "4e", 0.4714, 0.7486, 0.7904], ["H", "4e", 0.0162, 0.6465, 0.5129], ["H", "4e", 0.2125, 0.6319, 0.4105], ["H", "4e", 0.2875, 0.6968, 0.8736]], "relaxed_in": "r²SCAN+rVV10", "starting_structure": "a measured one from the Crystallography Open Database"}, "ground_state": {"method": "r²SCAN+rVV10", "program": "dft", "energy_above_hull_meV_per_atom": 454, "magnetic_order": "none"}, "notes_on_the_results": {"notes": ["Without the coupling, neither edge is a threefold level that lies clear of the other bands, so no split-off energy is given."]}, "run_times": {"this_property": ["r²SCAN single point, 2 runs (76 atoms): 10 s (12 k-points) and 30 s (42 k-points) on 16 vCPUs (AMD EPYC).", "r²SCAN single point with band energies, 2 runs (76 atoms, 12 k-points): 26 s (bands at 21 k-points) and 34 s (bands at 41 k-points) on 16 vCPUs (AMD EPYC).", "r²SCAN+SOC single point with band energies (76 atoms, 12 k-points, with a search for the band edges over many further k-points): 45 s on 16 vCPUs (AMD EPYC).", "Together these used 39 vCPU-minutes."]}}